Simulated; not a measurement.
{"material": "amorphous C₅₀Si₅₀ at 2.513 g/cm³", "family": "covalent amorphous films", "design": {"base": "Si", "second": "C", "second_percent": 50, "third": null, "third_percent": 0, "fourth": null, "fourth_percent": 0, "packing": 97}, "nominal_atomic_percent": {"C": 50.0, "Si": 50.0}, "method": "One cell of this glass, which learned potentials quenched from the melt and DFT then relaxed. One cell's values scatter about the glass's. Springs hindered gas molecules from forming while it was hot, and where there is Si they also hinder any O from bonding to C or H. The density is an input. So fast a quench leaves far more dangling bonds than a real film has, and the composition may really crystallise or unmix. VASP then calculated the cells in r²SCAN+rVV10 at one k-point, without spin. A cell counts as relaxed if no force is over 0.15 eV/Å. A learned potential proposes how the ions follow a strain or a field, and directions in which it slides are pinned. That can leave one cell's modulus a fifth too high. The moduli are Voigt's averages, an upper bound. Neighbours are counted within 0.4 Å of the sum of their covalent radii but not across four-membered rings, and their means are over the atoms other than hydrogen. The mean bond length averages each kind of bond's median, and leaves out bonds to hydrogen. The formation energy is from the elements' crystals and molecules, whose runs had their own cutoff and k-meshes, with no correction. The electrons' responses are plain r²SCAN's. The spectrum is of independent electrons on a finer mesh, with the empty bands raised by HSE06's shift. The index is at 633 nm, from ε∞ in a finite field, with that spectrum's dispersion. A defect's absorption can pull a cell's index below √ε∞.", "check_against_measurements": {"summary": "Against measurements on deposited films, at their measured densities, this method's mean error, and its root-mean-square error in a change, were: Young's modulus 15% high and 31% (9 cases, and 4 with no value); index 31% high and 76% (10 cases, and 7 with no value); dielectric constant κ 4% low and 23% (13 cases, and 1 with no value). Over amorphous materials of all sorts, they were 1% high and 2% for 50 bond lengths, and 1% high and 13% for 53 coordination numbers. The index did no better than predicting no change. No formation energy or thermal conductivity was compared.", "properties": {"Young's modulus": {"bar": "missed, with an error in a change of 31%, against a bar of 22% and 143% for predicting no change", "least_change_taken_as_resolved": "37%"}, "dielectric constant κ": {"bar": "missed, with an error in a change of 23%, against a bar of 15% and 40% for predicting no change", "least_change_taken_as_resolved": "27%"}, "mean bond length": {"bar": "missed, with an error in a change of 2.7% among films, against a bar of 2% and 22% for predicting no change", "least_change_taken_as_resolved": "4%"}, "mean coordination number": {"bar": "missed, with an error in a change of 13% (15% among films), against a bar of 10% and 69% for predicting no change", "least_change_taken_as_resolved": "17%"}}, "failed": {"refractive index": "an error in a change of 76%, against a bar of 3.5% and 18% for predicting no change"}}, "atoms_in_the_cell": {"C": 50, "Si": 50}, "density_g_per_cm3": 2.513, "youngs_modulus_gpa": 207.386, "mean_coordination": 3.8, "mean_bond_length_angstrom": 1.951, "formation_energy_ev_per_atom": 0.257, "pressure_gpa": -16.642, "static_dielectric_constant": 14.033, "refractive_index": 3.039, "bulk_modulus_gpa": 79.435, "shear_modulus_gpa": 97.376, "electronic_dielectric_constant": 7.856, "hse06_gap_between_levels_at_gamma_ev": 1.271, "failures": [], "structure_from_the_learned_potential": {"cubic_cell_side_angstrom": 10.983, "positions_angstrom": {"C": [[6.745, 9.323, 2.537], [7.691, 4.503, 3.164], [10.342, 3.064, 1.987], [0.267, 6.262, 6.058], [6.59, 2.342, 8.568], [9.002, 7.329, 8.317], [1.897, 9.681, 10.395], [5.711, 0.647, 5.916], [2.646, 10.784, 5.078], [4.991, 5.686, 4.042], [7.921, 1.284, 2.841], [9.725, 10.101, 9.184], [4.855, 8.361, 5.863], [2.03, 6.125, 10.918], [4.478, 0.903, 9.926], [10.861, 9.504, 6.488], [10.515, 0.075, 1.067], [8.584, 1.184, 6.979], [5.377, 2.96, 2.521], [6.719, 3.31, 5.404], [10.761, 0.556, 4.071], [0.246, 5.534, 2.892], [2.927, 3.91, 1.925], [7.491, 8.022, 10.578], [7.278, 6.49, 5.876], [6.352, 8.174, 3.228], [7.509, 0.23, 10.939], [8.699, 4.218, 7.464], [9.949, 3.504, 5.11], [10.147, 5.337, 10.723], [10.486, 7.948, 0.406], [9.797, 2.236, 9.736], [7.436, 3.406, 0.32], [3.562, 5.697, 6.913], [1.61, 2.601, 4.335], [3.271, 10.281, 7.683], [10.585, 8.538, 3.466], [0.511, 1.209, 7.073], [3.777, 2.367, 6.906], [0.771, 4.277, 8.071], [1.885, 1.566, 9.728], [4.344, 7.528, 9.224], [0.877, 7.48, 8.835], [7.948, 9.774, 5.184], [2.454, 7.498, 4.555], [2.474, 0.844, 1.99], [6.384, 5.572, 8.918], [6.579, 9.952, 8.193], [4.221, 4.132, 9.822], [5.339, 5.922, 0.947]], "Si": [[1.564, 10.537, 6.652], [2.918, 10.936, 9.401], [1.84, 5.167, 6.751], [6.186, 3.817, 9.668], [5.457, 6.741, 2.623], [0.582, 2.348, 8.657], [2.93, 3.368, 5.473], [10.342, 4.668, 6.647], [6.23, 0.562, 9.412], [7.336, 1.651, 1.078], [0.218, 8.933, 9.928], [1.169, 3.764, 2.717], [8.441, 2.977, 6.035], [1.465, 0.289, 0.56], [7.215, 10.868, 6.577], [6.532, 4.369, 1.644], [9.189, 7.001, 10.31], [4.127, 4.098, 3.507], [3.937, 0.54, 6.324], [0.69, 5.635, 9.481], [9.649, 4.314, 3.295], [7.796, 5.936, 7.591], [4.495, 5.665, 8.495], [3.969, 6.677, 5.398], [8.086, 8.923, 8.92], [4.755, 8.966, 7.738], [1.769, 0.789, 3.704], [5.693, 2.334, 6.694], [7.3, 10.662, 3.693], [9.963, 1.249, 2.498], [9.456, 0.454, 10.482], [0.099, 1.999, 5.273], [10.046, 9.151, 1.764], [3.709, 2.173, 1.707], [7.605, 9.43, 0.895], [3.512, 5.007, 0.436], [0.316, 6.273, 1.005], [10.111, 9.761, 4.737], [10.062, 0.014, 7.448], [3.283, 9.013, 4.919], [10.758, 7.684, 7.313], [5.956, 6.911, 10.278], [9.534, 3.573, 0.162], [0.617, 7.015, 4.163], [2.514, 7.753, 9.897], [3.55, 2.402, 9.273], [6.748, 5.154, 4.783], [8.459, 2.535, 8.402], [6.909, 2.741, 3.622], [6.721, 8.135, 5.145]]}}, "structure_relaxed_by_dft": {"cubic_cell_side_angstrom": 10.983, "positions_angstrom": {"C": [[6.706, 9.388, 2.569], [7.707, 4.536, 3.142], [10.351, 3.076, 2.005], [0.204, 6.306, 6.066], [6.598, 2.295, 8.546], [8.977, 7.33, 8.325], [1.909, 9.649, 10.379], [5.784, 0.601, 5.734], [2.661, 10.792, 5.085], [5.015, 5.694, 3.992], [7.923, 1.306, 2.858], [9.711, 10.093, 9.184], [4.842, 8.3, 5.86], [2.002, 6.097, 10.917], [4.481, 0.863, 9.941], [10.867, 9.526, 6.51], [10.507, 0.066, 1.098], [8.596, 1.183, 6.983], [5.417, 2.971, 2.489], [6.731, 3.322, 5.388], [10.804, 0.615, 4.101], [0.241, 5.565, 2.893], [2.945, 3.91, 1.949], [7.451, 8.023, 10.578], [7.317, 6.486, 5.868], [6.398, 8.184, 3.217], [7.484, 0.234, 10.945], [8.697, 4.197, 7.496], [9.947, 3.542, 5.117], [10.102, 5.352, 10.75], [10.466, 7.958, 0.398], [9.809, 2.225, 9.755], [7.443, 3.389, 0.296], [3.462, 5.42, 6.689], [1.671, 2.729, 4.464], [3.299, 10.265, 7.666], [10.583, 8.57, 3.474], [0.528, 1.224, 7.094], [3.869, 2.304, 6.96], [0.73, 4.313, 8.093], [1.891, 1.523, 9.758], [4.296, 7.449, 9.135], [0.877, 7.431, 8.806], [8.005, 9.778, 5.186], [2.431, 7.503, 4.543], [2.461, 0.882, 2.022], [6.366, 5.528, 8.865], [6.561, 9.939, 8.189], [4.21, 4.097, 9.796], [5.322, 5.921, 0.906]], "Si": [[1.571, 10.548, 6.655], [2.933, 10.905, 9.396], [1.672, 5.524, 7.003], [6.186, 3.779, 9.647], [5.518, 6.745, 2.571], [0.585, 2.312, 8.689], [3.17, 3.372, 5.535], [10.303, 4.669, 6.659], [6.233, 0.541, 9.416], [7.316, 1.65, 1.092], [0.219, 8.936, 9.924], [1.178, 3.791, 2.741], [8.442, 2.994, 6.04], [1.471, 0.307, 0.577], [7.241, 10.831, 6.588], [6.545, 4.368, 1.614], [9.147, 7.006, 10.328], [4.192, 4.093, 3.469], [3.987, 0.497, 6.295], [0.629, 5.627, 9.528], [9.656, 4.34, 3.293], [7.786, 5.925, 7.584], [4.468, 5.573, 8.424], [3.948, 6.642, 5.299], [8.066, 8.921, 8.917], [4.739, 8.906, 7.72], [1.795, 0.842, 3.742], [5.768, 2.29, 6.669], [7.148, 10.776, 3.837], [9.977, 1.267, 2.529], [9.458, 0.446, 10.499], [0.126, 2.049, 5.312], [10.089, 9.163, 1.782], [3.719, 2.177, 1.709], [7.521, 9.464, 0.897], [3.511, 4.993, 0.425], [0.292, 6.278, 1.02], [10.091, 9.792, 4.753], [10.064, 0.032, 7.454], [3.266, 9.008, 4.944], [10.684, 7.721, 7.317], [5.916, 6.87, 10.224], [9.529, 3.567, 0.173], [0.592, 7.051, 4.143], [2.497, 7.715, 9.886], [3.568, 2.363, 9.245], [6.774, 5.171, 4.758], [8.472, 2.52, 8.42], [6.96, 2.781, 3.599], [6.74, 8.123, 5.148]]}}, "run_times": ["melt and quenches on learned NEPs in LAMMPS, and an anneal on PET-MAD-S 1.6, 6 runs (100 atoms): 5,271 to 5,611 s each on 4 vCPUs (AMD EPYC).", "r²SCAN+rVV10 relaxation in VASP, 6 runs (100 atoms): 295 to 1,295 s each on 16 vCPUs (AMD EPYC, Intel Xeon).", "r²SCAN response to a field in VASP, 3 runs (100 atoms): 656 to 1,619 s each on 16 vCPUs (AMD EPYC, Intel Xeon).", "r²SCAN+rVV10 force constants in VASP, 3 runs (100 atoms): 618 to 706 s each on 16 vCPUs (AMD EPYC).", "r²SCAN+rVV10 elastic constants in VASP, 6 runs (100 atoms): 571 to 2,318 s each on 16 vCPUs (AMD EPYC, Intel Xeon).", "HSE06 levels in VASP, 4 runs (100 atoms): 95 to 663 s each on 16 vCPUs (AMD EPYC).", "r²SCAN optical spectrum in VASP, 4 runs (100 atoms): 458 to 508 s each on 16 vCPUs (AMD EPYC, Intel Xeon).", "r²SCAN response to a field in VASP, with no result: 82 s on 16 vCPUs (AMD EPYC)."]}